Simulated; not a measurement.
{"formula": "Sr2Ni4GeSi", "space_group": "P-3m1", "property": "Bader charges", "method": {"name": "r²SCAN, with Bader's analysis of the density", "program": "our DFT code", "known_error": "In our tests on over 100 crystals, our DFT code's and VASP's mean charges of an element differed by 0.01 e in the median, and by about 0.3 e at most, in perchlorates, where our DFT code's match a calculation with all the electrons."}, "notes": ["Sites are numbered by element in the order of the structure's list, and are given only where an element's atoms differ by 0.05 e or more.", "A Bader charge is not an oxidation state: in a salt it's usually smaller, and in an alloy it also counts how the atoms share the space.", "Our own script averages the atoms' charges, and gives any maximum of the density on a bond between two like atoms of a non-metal or metalloid to those atoms.", "Electrons between the atoms, as in an electride, count as an atom's unless the density has a maximum there."], "structure": {"cell": {"a": 4.052, "c": 10.496}, "sites": [["Sr", "2d", "1/3", "2/3", 0.2515], ["Ni", "2d", "1/3", "2/3", 0.532], ["Ni", "2d", "1/3", "2/3", 0.9667], ["Ge", "1a", 0, 0, 0], ["Si", "1b", 0, 0, 0.5]], "relaxed_in": "r²SCAN", "starting_structure": "a calculated one from the Open Quantum Materials Database"}, "values": {"mean_charges_e": {"Sr": 1.35, "Ni": -0.51, "Ge": -0.42, "Si": -0.25}, "charges_of_unlike_sites_e": {"Ni1": -0.56, "Ni2": -0.45}, "mean_basin_volumes_Å3": {"Sr": 20.1, "Ni": 16.9, "Ge": 21.2, "Si": 20.2}}, "ground_state": {"method": "r²SCAN", "program": "our DFT code", "energy_above_hull_meV_per_atom": 11, "magnetic_order": "none"}, "run_times": {"this_property": ["Our DFT code, r²SCAN single point with Bader charges (8 atoms, 576 k-points): 27 s on 4 vCPUs (AMD EPYC)."]}}